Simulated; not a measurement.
{"series": "SiI2N(CH3)2* → N(CH3)2* + SiI2*, on the clean faces of conductors", "what_changes": "the face", "about": "These values are gathered from the members' own records, and the series may have further members that aren't given here. A pair of members is compared in the methods that have both. The methods disagree on it if two put it in opposite orders, each by more than any stated margin, and it's otherwise too close to tell if one is within that margin. Signs are counted likewise. A percentage is null where the mean size is within the margin. Agreement between methods doesn't show that they're right.", "quantities": [{"quantity": "the reaction's energy, in eV"}, {"quantity": "the barrier, as the rise from the reactants to the highest of them, the top and the products, in eV", "methods_and_checks": ["Plane-wave PAW DFT. rev-vdW-DF2 made the structures and vibrations, from starts that learned potentials proposed, and r²SCAN+rVV10, optB88-vdW and RPBE are single points on those structures. optB88-vdW is close kin to rev-vdW-DF2, so their agreement shows little, and RPBE has no dispersion, so it binds large fragments too weakly. A star marks what is adsorbed. Each fragment is alone in its cell on a clean face, where a film that grows is crowded and rough. Energies are electronic, with no zero-point energy unless they say so. Against 15 barriers of small molecules on Ru, Rh, Ir and NiAl, derived from measurements (three are those of functionals that match molecular beams, one of them RPBE), the mean absolute error was 0.41 eV (46% of the mean size) in rev-vdW-DF2, 0.50 (55%) in r²SCAN+rVV10, 0.35 (39%) in optB88-vdW and 0.16 (18%) in RPBE. On average rev-vdW-DF2 put the 7 from the gas 0.56 eV (77%) too low, the 5 splittings on the surface 0.29 eV (31%) too low and the 3 recombinations 0.28 eV (22%) too high. In rev-vdW-DF2, 29 differences between them of over 0.2 eV (0.87 on average) were 58% off, and 86% had the right sign. So rev-vdW-DF2 missed our pass mark (0.2 eV and 25%, with differences under 50% off and 85% right in sign). RPBE met it. Trends between faces are barely tested. No measured case had a halogen, a precursor or a large ligand, or was on Mo or a silicide."], "members": [{"member": "C49-TiSi₂(021)", "note": "Further bonds part past its top. On a rigid slab the saddle has no imaginary mode, so its lowest one is left out of the rates.", "rev-vdW-DF2": 0.4, "r²SCAN+rVV10": 0.41, "optB88-vdW": 0.33, "RPBE": 0.32}, {"member": "C54-TiSi₂(111)", "rev-vdW-DF2": 0.59, "r²SCAN+rVV10": 0.64, "optB88-vdW": 0.57, "RPBE": 0.46}, {"member": "C54-TiSi₂(131)", "note": "Further bonds part past its top. ", "rev-vdW-DF2": 0.66, "r²SCAN+rVV10": 0.81, "optB88-vdW": 0.65, "RPBE": 0.52}, {"member": "HfSi(210)", "note": "On the lowest proposed path DFT couldn't converge this step's saddle, so the barrier is only an estimate, which may be too high or too low.", "r²SCAN+rVV10": 0.39, "optB88-vdW": 0.31, "RPBE": 0.45}, {"member": "Mo₃Si(110)", "rev-vdW-DF2": 0.75, "r²SCAN+rVV10": 0.75, "optB88-vdW": 0.78, "RPBE": 0.86}, {"member": "Mo₅Si₃(110)", "rev-vdW-DF2": 0.51, "r²SCAN+rVV10": 0.55, "optB88-vdW": 0.51, "RPBE": 0.3}, {"member": "NbSi₂(10-12)", "note": "SiI2* moves distant atoms of the slab by up to 0.8 Å, so its energy may include a change of the face itself.", "rev-vdW-DF2": 0.5, "r²SCAN+rVV10": 0.54, "optB88-vdW": 0.51, "RPBE": 0.53}, {"member": "ScSi(010)", "note": "Further bonds part past its top.", "rev-vdW-DF2": 0.74, "r²SCAN+rVV10": 0.83, "optB88-vdW": 0.75, "RPBE": 0.67}, {"member": "TaSi₂(10-12)", "rev-vdW-DF2": 0.58, "r²SCAN+rVV10": 0.69, "optB88-vdW": 0.61, "RPBE": 0.68}, {"member": "TiSi(210)", "r²SCAN+rVV10": 1.51, "optB88-vdW": 1.46, "RPBE": 1.46}, {"member": "Ti₅Si₃(0001)", "note": "SiI2N(CH3)2* has no spin in r²SCAN+rVV10, which would make the slab a stronger magnet. Its energy includes rev-vdW-DF2's change with spin less the clean slab's, of -0.01 eV. SiI2N(CH3)2* had the program's warning on its electronic state: unconfirmed state. N(CH3)2* has no spin in r²SCAN+rVV10, which would make the slab a stronger magnet. Its energy includes rev-vdW-DF2's change with spin less the clean slab's, of -0.04 eV. N(CH3)2* had the program's warning on its electronic state: unconfirmed state. SiI2* has no spin in r²SCAN+rVV10, which would make the slab a stronger magnet. Its energy includes rev-vdW-DF2's change with spin less the clean slab's, of -0.01 eV. SiI2* had the program's warning on its electronic state: unconfirmed state. The top has no spin in r²SCAN+rVV10, which would make the slab a stronger magnet. Its energy includes rev-vdW-DF2's change with spin less the clean slab's, of 0.00 eV. The top had the program's warning on its electronic state: unconfirmed state.", "rev-vdW-DF2": 1.24, "r²SCAN+rVV10": 1.43, "optB88-vdW": 1.22, "RPBE": 1.19}, {"member": "ZrSi₂(021)", "rev-vdW-DF2": 0.38, "r²SCAN+rVV10": 0.41, "optB88-vdW": 0.38, "RPBE": 0.35}, {"member": "hexagonal MoSi₂(10-11)", "note": "SiI2* moves an atom of the slab by 0.87 Å, so it doesn't simply lie on the face as that was cut. ", "rev-vdW-DF2": 0.37, "r²SCAN+rVV10": 0.42, "optB88-vdW": 0.34, "RPBE": 0.35}, {"member": "tetragonal MoSi₂(110)", "rev-vdW-DF2": 1.23, "r²SCAN+rVV10": 1.48, "optB88-vdW": 1.22, "RPBE": 1.52}, {"member": "tetragonal MoSi₂(112)", "note": "SiI2* has a pose 0.12 eV lower in rev-vdW-DF2 that counts as broken, though its Si–I distance is only 3.30 Å, so its energy depends on where a bond is taken to end.", "rev-vdW-DF2": 0.24, "r²SCAN+rVV10": 0.3, "optB88-vdW": 0.19, "RPBE": 0.16}, {"member": "tetragonal WSi₂(112)", "note": "SiI2* has a pose 0.14 eV lower in rev-vdW-DF2 that counts as broken, though its I–Si distance is only 3.29 Å, so its energy depends on where a bond is taken to end.", "rev-vdW-DF2": 0.17, "r²SCAN+rVV10": 0.26, "optB88-vdW": 0.12, "RPBE": 0.09}]}]}